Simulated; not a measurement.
{"material": "amorphous Si₇₅Al₁₃Y₁₂ oxynitride with 37% N", "family": "silicate glasses and oxynitrides", "design": {"base": "Si", "second": "Al", "second_percent": 13, "third": "Y", "third_percent": 12, "fourth": null, "fourth_percent": 0, "nitrogen": 37}, "nominal_atomic_percent": {"Al": 5.03, "N": 22.67, "O": 38.6, "Si": 29.04, "Y": 4.65}, "method": "One cell of this glass, which learned potentials quenched from the melt and DFT then relaxed. One cell's values scatter about the glass's. Springs kept the hot anions from pairing. So fast a quench leaves more disorder than a real glass has, and the composition may really crystallise or unmix. VASP then calculated the cells in r²SCAN+rVV10 at one k-point, without spin. A cell counts as relaxed if no force is over 0.15 eV/Å. A learned potential proposes how the ions follow a strain or a field, and directions in which it slides are pinned. That can leave one cell's modulus a fifth too high. The moduli are Voigt's averages, an upper bound. Neighbours are counted within 1.32 times the cation's usual distance to its three nearest anions, and their means are over the cations. The mean bond length averages each kind of bond's median. The formation energy is from the elements' crystals and molecules, whose runs had their own cutoff and k-meshes, with no correction. The electrons' responses are plain r²SCAN's. The spectrum is of independent electrons on a finer mesh, with the empty bands raised by HSE06's shift. Tauc's line is fitted where α is 30,000 to 200,000 per cm, and no gap is given where it ends well below the cells' lowest transitions. The index is at 633 nm, from ε∞ in a finite field, with that spectrum's dispersion.", "check_against_measurements": {"summary": "Against measurements on dense films and bulk glasses of oxides and oxynitrides, this method's mean error, and its root-mean-square error in a change, were: density 1% low and 5% (45 cases); Young's modulus 18% low and 21% (29 cases); index 1% high and 3% (34 cases); dielectric constant κ 3% low and 37% (76 cases); Tauc gap 13% low and 23% (31 cases, and 1 with no value). Over amorphous materials of all sorts, they were 1% high and 2% for 50 bond lengths, and 1% high and 13% for 53 coordination numbers. No formation energy or thermal conductivity was compared.", "properties": {"density": {"bar": "met", "least_change_taken_as_resolved": "12%"}, "Young's modulus": {"bar": "missed, with an error in a change of 21% (23% among films), against a bar of 11% and 64% for predicting no change", "least_change_taken_as_resolved": "26%"}, "refractive index": {"bar": "missed, with an error in a change of 4.1% among films, against a bar of 3.5% and 19% for predicting no change", "least_change_taken_as_resolved": "7%"}, "dielectric constant κ": {"bar": "missed, with an error in a change of 37% (45% among films), against a bar of 15% and 90% for predicting no change", "least_change_taken_as_resolved": "45%"}, "Tauc gap": {"bar": "missed, with an error in a change of 23%, against a bar of 9% and 39% for predicting no change", "least_change_taken_as_resolved": "26%"}, "mean bond length": {"bar": "missed, with an error in a change of 2.7% among films, against a bar of 2% and 22% for predicting no change", "least_change_taken_as_resolved": "4%"}, "mean coordination number": {"bar": "missed, with an error in a change of 13% (15% among films), against a bar of 10% and 69% for predicting no change", "least_change_taken_as_resolved": "17%"}}}, "atoms_in_the_cell": {"Al": 5, "N": 22, "O": 38, "Si": 28, "Y": 5}, "density_g_per_cm3": 3.162, "youngs_modulus_gpa": 139.313, "mean_coordination": 4.316, "mean_bond_length_angstrom": 1.827, "formation_energy_ev_per_atom": -2.35, "bulk_modulus_gpa": 101.049, "shear_modulus_gpa": 54.838, "failures": [], "structure_from_the_learned_potential": {"cubic_cell_side_angstrom": 10.627, "positions_angstrom": {"Al": [[6.792, 5.375, 0.006], [0.098, 1.714, 10.262], [8.356, 0.923, 6.891], [9.776, 4.755, 3.485], [8.08, 6.023, 7.947]], "N": [[8.346, 10.165, 8.107], [0.294, 3.12, 9.132], [8.798, 8.51, 5.728], [8.491, 2.493, 7.851], [6.424, 5.918, 8.875], [7.769, 7.201, 3.664], [1.931, 4.736, 10.352], [8.03, 4.465, 2.83], [2.988, 5.685, 2.04], [5.171, 3.147, 2.688], [0.41, 9.165, 6.931], [7.073, 2.207, 4.407], [7.622, 5.922, 6.158], [0.214, 0.304, 9.14], [4.4, 8.159, 8.199], [1.285, 8.445, 9.072], [2.888, 9.887, 3.905], [5.927, 5.132, 4.068], [3.552, 0.946, 1.884], [9.545, 9.083, 10.593], [10.064, 5.895, 4.913], [9.229, 7.46, 8.185]], "O": [[0.949, 0.944, 2.729], [6.167, 1.883, 9.05], [1.703, 10.0, 0.624], [4.542, 1.882, 6.351], [8.438, 6.452, 0.255], [5.077, 0.67, 4.088], [2.458, 0.294, 7.535], [7.52, 8.745, 1.606], [9.619, 0.543, 5.715], [5.473, 8.77, 3.364], [0.41, 9.29, 4.345], [10.536, 3.205, 3.717], [2.72, 2.096, 4.239], [6.671, 0.593, 6.413], [4.715, 9.42, 5.86], [5.32, 4.358, 6.432], [0.885, 6.304, 7.207], [9.032, 1.266, 2.647], [6.224, 6.096, 1.517], [10.454, 2.702, 1.104], [4.008, 0.141, 9.957], [4.702, 4.641, 10.536], [6.786, 8.342, 9.913], [8.712, 1.212, 10.207], [7.605, 3.724, 10.292], [4.87, 6.785, 5.763], [0.989, 7.501, 0.97], [0.176, 5.494, 2.199], [0.122, 3.761, 6.584], [3.0, 3.207, 8.28], [7.625, 10.082, 3.851], [9.293, 4.915, 8.543], [2.625, 8.029, 5.816], [6.764, 8.167, 7.373], [1.757, 7.316, 3.533], [2.039, 1.881, 10.451], [2.057, 4.676, 5.378], [6.502, 0.92, 1.997]], "Si": [[4.111, 7.987, 6.547], [5.819, 1.509, 5.421], [0.713, 8.796, 0.01], [3.315, 5.086, 0.544], [7.013, 5.882, 2.89], [7.123, 8.698, 3.146], [8.117, 8.083, 0.249], [9.277, 10.374, 9.471], [8.643, 6.883, 5.156], [0.645, 5.27, 5.96], [1.479, 6.511, 2.173], [10.086, 9.617, 5.611], [7.609, 0.949, 3.237], [1.935, 3.315, 9.491], [10.419, 2.073, 2.618], [2.469, 0.827, 3.247], [5.049, 1.53, 2.396], [7.689, 2.326, 9.401], [6.635, 3.617, 3.488], [6.026, 5.614, 5.724], [2.879, 0.5, 0.353], [8.31, 8.642, 7.383], [9.825, 3.522, 7.917], [1.882, 8.616, 4.471], [4.538, 9.719, 4.271], [0.27, 7.688, 7.855], [1.247, 9.992, 8.158], [5.94, 7.584, 8.682]], "Y": [[4.835, 0.006, 8.027], [2.247, 2.313, 6.359], [3.658, 4.502, 3.851], [5.161, 3.82, 8.452], [10.115, 4.835, 0.107]]}}, "structure_relaxed_by_dft": {"cubic_cell_side_angstrom": 10.622, "positions_angstrom": {"Al": [[6.75, 5.359, 0.006], [0.095, 1.722, 10.266], [8.344, 0.932, 6.892], [9.77, 4.743, 3.482], [8.074, 6.029, 7.952]], "N": [[8.332, 10.169, 8.115], [0.302, 3.129, 9.132], [8.791, 8.515, 5.731], [8.475, 2.501, 7.859], [6.41, 5.919, 8.861], [7.778, 7.208, 3.659], [1.973, 4.733, 10.354], [8.034, 4.468, 2.811], [3.011, 5.679, 2.055], [5.157, 3.151, 2.695], [0.415, 9.167, 6.917], [7.064, 2.212, 4.392], [7.624, 5.927, 6.16], [0.209, 0.319, 9.13], [4.39, 8.154, 8.192], [1.278, 8.448, 9.064], [2.884, 9.886, 3.902], [5.942, 5.142, 4.057], [3.548, 0.936, 1.88], [9.545, 9.072, 10.586], [10.06, 5.892, 4.91], [9.229, 7.464, 8.179]], "O": [[0.946, 0.94, 2.723], [6.154, 1.863, 9.045], [1.696, 9.985, 0.625], [4.532, 1.876, 6.344], [8.432, 6.447, 0.252], [5.07, 0.667, 4.085], [2.457, 0.3, 7.525], [7.517, 8.753, 1.602], [9.617, 0.556, 5.725], [5.466, 8.755, 3.36], [0.398, 9.29, 4.329], [10.51, 3.189, 3.739], [2.718, 2.102, 4.231], [6.667, 0.599, 6.403], [4.715, 9.406, 5.855], [5.336, 4.329, 6.406], [0.881, 6.296, 7.21], [9.023, 1.256, 2.635], [6.227, 6.113, 1.512], [10.449, 2.712, 1.112], [3.998, 0.139, 9.942], [4.746, 4.632, 10.539], [6.773, 8.335, 9.912], [8.707, 1.219, 10.207], [7.575, 3.717, 10.292], [4.856, 6.761, 5.766], [0.98, 7.454, 0.945], [0.201, 5.465, 2.21], [0.108, 3.76, 6.589], [3.013, 3.196, 8.278], [7.61, 10.083, 3.851], [9.281, 4.919, 8.555], [2.62, 8.02, 5.802], [6.762, 8.165, 7.382], [1.752, 7.319, 3.518], [2.038, 1.883, 10.454], [2.054, 4.669, 5.392], [6.496, 0.931, 1.981]], "Si": [[4.101, 7.974, 6.543], [5.815, 1.517, 5.409], [0.712, 8.777, 0.016], [3.352, 5.051, 0.571], [7.027, 5.89, 2.878], [7.119, 8.699, 3.142], [8.111, 8.081, 0.249], [9.272, 10.373, 9.472], [8.645, 6.887, 5.156], [0.635, 5.262, 5.961], [1.492, 6.494, 2.167], [10.077, 9.62, 5.603], [7.599, 0.953, 3.23], [1.945, 3.313, 9.49], [10.406, 2.068, 2.621], [2.466, 0.829, 3.242], [5.04, 1.535, 2.385], [7.675, 2.32, 9.407], [6.634, 3.625, 3.466], [6.036, 5.606, 5.712], [2.873, 0.493, 0.355], [8.304, 8.649, 7.387], [9.813, 3.526, 7.927], [1.873, 8.617, 4.459], [4.534, 9.708, 4.266], [0.273, 7.69, 7.846], [1.242, 9.995, 8.153], [5.923, 7.582, 8.682]], "Y": [[4.836, 0.011, 8.019], [2.253, 2.316, 6.351], [3.674, 4.514, 3.888], [5.167, 3.803, 8.431], [10.132, 4.859, 0.111]]}}, "run_times": ["melt and quench on the learned potential PET-MAD-S 1.6 (with VASP's single points, to correct its pressure), 6 runs (98 to 103 atoms): 6,643 to 6,990 s each on 4 vCPUs (AMD EPYC).", "r²SCAN+rVV10 relaxation in VASP, 6 runs (98 to 103 atoms): 329 to 1,025 s each on 16 vCPUs (AMD EPYC, Intel Xeon).", "r²SCAN response to a field in VASP, 4 runs (98 to 101 atoms): 1,239 to 1,815 s each on 16 vCPUs (AMD EPYC).", "r²SCAN+rVV10 force constants in VASP, 4 runs (98 to 101 atoms): 374 to 586 s each on 16 vCPUs (AMD EPYC, Intel Xeon).", "r²SCAN+rVV10 elastic constants in VASP, 6 runs (98 to 103 atoms): 497 to 1,082 s each on 16 vCPUs (AMD EPYC, Intel Xeon).", "HSE06 levels in VASP, 4 runs (98 to 101 atoms): 97 to 297 s each on 16 vCPUs (AMD EPYC, Intel Xeon).", "r²SCAN optical spectrum in VASP, 4 runs (98 to 101 atoms): 506 to 737 s each on 16 vCPUs (AMD EPYC)."]}